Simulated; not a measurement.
{"formula": "Sr2Ga2Si", "space_group": "C2/m", "property": "Bader charges", "method": {"name": "r²SCAN, with Bader's analysis of the density", "program": "our DFT code", "known_error": "In our tests on over 100 crystals, our DFT code's and VASP's mean charges of an element differed by 0.01 e in the median, and by about 0.3 e at most, in perchlorates, where our DFT code's match a calculation with all the electrons."}, "notes": ["Sites are numbered by element in the order of the structure's list, and are given only where an element's atoms differ by 0.05 e or more.", "A Bader charge is not an oxidation state: in a salt it's usually smaller, and in an alloy it also counts how the atoms share the space.", "Our own script averages the atoms' charges, and gives any maximum of the density on a bond between two like atoms of a non-metal or metalloid to those atoms.", "Electrons between the atoms, as in an electride, count as an atom's unless the density has a maximum there."], "structure": {"cell": {"a": 12.054, "b": 4.187, "c": 11.382, "beta": 112.38}, "sites": [["Sr", "4i", 0.1032, 0, 0.3985], ["Sr", "4i", 0.2895, 0, 0.8578], ["Ga", "4i", 0.029, 0, 0.9093], ["Ga", "4i", 0.38, 0, 0.3773], ["Si", "4i", 0.4336, 0, 0.1842]], "relaxed_in": "r²SCAN", "starting_structure": "a calculated one from the Alexandria database"}, "values": {"mean_charges_e": {"Sr": 1.33, "Ga": -0.8, "Si": -1.06}, "charges_of_unlike_sites_e": {"Sr1": 1.3, "Sr2": 1.35, "Ga1": -0.5, "Ga2": -1.09}, "mean_basin_volumes_Å3": {"Sr": 21.1, "Ga": 30.5, "Si": 29.6}}, "ground_state": {"method": "r²SCAN", "program": "our DFT code", "energy_above_hull_meV_per_atom": 58, "magnetic_order": "none"}, "run_times": {"this_property": ["Our DFT code, r²SCAN single point with Bader charges (10 atoms, 384 k-points): 12 s on 16 vCPUs (AMD EPYC)."]}}